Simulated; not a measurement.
{"formula": "Ca2MnWN4", "space_group": "Pmn2_1", "property": "lattice thermal conductivity", "of": {"temperature_K": 600}, "method": {"name": "the phonons' Boltzmann equation with three-phonon, four-phonon and isotope scattering but none by spins, and wave-like tunnelling between branches, on forces from r²SCAN", "program": "The DFT code, phono3py 4.13 and FourPhonon 1.3, with our own scripts for the force constants", "known_error": "In our test of r²SCAN near 300 K on 44 crystals that are bonded in three dimensions, it lay typically 13% above single crystals' measured values and 50% above polycrystals', and one in ten was off by a factor of 2. None of those was a metal or a magnet, or held hydrogen."}, "notes": ["The crystal is taken as perfectly ordered, and any mixing of its elements on one kind of site, as in a solid solution, would usually lower the conductivity, and greatly if their masses differ widely.", "The conductivity is a mean over directions, for the perfect lattice as it is at 0 K, whether or not that survives to this temperature.", "The force constants were fitted to the forces in 46 randomly displaced supercells, with Born charges found by perturbation theory with PBEsol+U, on the crystal as relaxed in that, with a U of 3.9 eV on Mn and 6.2 eV on W.", "The strongest bonds set the cubic forces' share, which says little of a loosely held atom.", "The carriers' medians are weighted by the heat that each mode carries, and that of the free path needn't be the product of the other two. These medians follow whichever modes still carry the heat, so more scattering can raise them.", "Branches are counted from the lowest at each wavevector.", "The phonons' mesh has 441 wavevectors, and a listed mode's share of the heat is that of all its equivalent wavevectors together. The modes nearest Γ also stand for the longer waves that the mesh misses, so their shares, and those of the lowest frequencies, depend on the mesh.", "Tunnelling between branches is in the conductivity, and is left out of the shares of the heat and of the medians.", "An element's sites are numbered in the order in which the structure lists them.", "The heat capacity and the diffusivity too are the vibrations' alone.", "Wavevectors q are in the reciprocal axes of the conventional cell.", "The values leave out spin–orbit coupling.", "The remaining notes are on the crystal's structure and ground state.", "r²SCAN can choose the wrong magnetic order, or give one to a crystal that really has none."], "caution": "Some of these results are doubtful; see the notes after them.", "values": {"conductivity_W_per_m_K": 4.4, "conductivity_by_axis_W_per_m_K": {"a": 4.9, "b": 3.3, "c": 5.1}, "isotopically_pure_conductivity_W_per_m_K": 4.4, "conductivity_in_100_nm_grains_W_per_m_K": 3.3, "conductivity_by_axis_within_one_100_nm_grain_W_per_m_K": {"a": 3.7, "b": 2.4, "c": 3.8}, "frequency_below_which_heat_is_carried_in_100_nm_grains_cm-1": {"50%": 65, "90%": 183}, "percent_of_heat_by_the_lowest_three_branches_in_100_nm_grains": 68, "lattice_thermal_diffusivity_mm2_per_s": 1.8, "isochoric_heat_capacity_MJ_per_m3_K": 2.51, "heat_carriers": {"median_free_path_nm": 27, "median_speed_km_per_s": 2.9, "median_lifetime_ps": 8.4, "percent_of_heat_capacity_that_carries_half_the_heat": 1.1}, "frequency_below_which_heat_is_carried_cm-1": {"50%": 55, "90%": 155}, "percent_of_heat_by_frequency_cm-1": {"0 to 25": 17, "25 to 50": 27, "50 to 75": 25, "75 to 100": 12, "100 to 125": 6, "125 to 150": 3, "150 to 175": 3, "175 to 200": 2, "200 to 225": 1, "over 225": 5}, "percent_of_heat_by_branch": {"1": 27, "2": 32, "3": 17, "4": 4, "5": 3, "6": 2, "7 to 48": 15}, "modes_that_carry_the_most_heat": [{"branch": 2, "at": "q = (0, 1/7, 0)", "equivalent_wavevectors": 2, "frequency_cm-1": 25, "speed_km_per_s": 3.2, "lifetime_ps": 60, "percent_of_heat": 2.6}, {"branch": 2, "at": "q = (1/7, 0, 0)", "equivalent_wavevectors": 2, "frequency_cm-1": 22, "speed_km_per_s": 3.3, "lifetime_ps": 65, "percent_of_heat": 2.4}, {"branch": 2, "at": "q = (1/7, 1/7, 1/9)", "equivalent_wavevectors": 8, "frequency_cm-1": 36, "speed_km_per_s": 3.0, "lifetime_ps": 23, "percent_of_heat": 2.3}, {"branch": 2, "at": "q = (1/7, 1/7, 0)", "equivalent_wavevectors": 4, "frequency_cm-1": 33, "speed_km_per_s": 3.1, "lifetime_ps": 35, "percent_of_heat": 2.2}, {"branch": 1, "at": "q = (0, 0, 1/9)", "equivalent_wavevectors": 2, "frequency_cm-1": 21, "speed_km_per_s": 3.0, "lifetime_ps": 66, "percent_of_heat": 2.2}, {"branch": 2, "at": "q = (0, 0, 1/9)", "equivalent_wavevectors": 2, "frequency_cm-1": 21, "speed_km_per_s": 3.0, "lifetime_ps": 66, "percent_of_heat": 2.2}, {"branch": 3, "at": "q = (0, 1/7, 1/9)", "equivalent_wavevectors": 4, "frequency_cm-1": 57, "speed_km_per_s": 5.4, "lifetime_ps": 11, "percent_of_heat": 2.0}, {"branch": 1, "at": "q = (0, 1/7, 1/9)", "equivalent_wavevectors": 4, "frequency_cm-1": 22, "speed_km_per_s": 2.9, "lifetime_ps": 35, "percent_of_heat": 1.9}], "heat_capacity_weighted_anharmonic_linewidth_percent_of_frequency": 3.9, "cubic_forces_at_classical_thermal_displacements_percent_of_harmonic": 21, "four_phonon_percent_of_heat_carrying_phonons_scattering": 8, "tunnelling_percent_of_conductivity": 9}, "structure": {"cell": {"a": 7.095, "b": 6.337, "c": 5.435}, "sites": [["Ca", "4b", 0.2475, 0.1811, 0], ["Mn", "2a", 0, 0.3327, 0.4887], ["W", "2a", 0, 0.6608, 0.9772], ["N", "2a", 0, 0.3939, 0.119], ["N", "2a", 0, 0.628, 0.6397], ["N", "4b", 0.2266, 0.8079, 0.0504]], "relaxed_in": "r²SCAN", "starting_structure": "a calculated one from the Alexandria database"}, "ground_state": {"method": "r²SCAN", "program": "dft", "energy_above_hull_meV_per_atom": 21, "magnetic_order": "antiferromagnetic"}, "notes_on_the_results": {"notes": ["The forces are those of the antiferromagnetic state that was calculated, at 0 K. Its spins then have less symmetry than the crystal, so the fit averages the force constants over their domains, and misses the harmonic forces by 0.3%. Heat that the spins carry is left out, and so is their scattering of phonons. That scattering would lower the lattice's part, above all where the spins are disordered. In our test at 300 K, MnF₂, MnO and MnTe, and NiO and Fe₂O₃ with a U, came out at 0.7 to 1.4 times their measured conductivities, but Cr₂O₃ at 3.4 times.", "The conductivity would be 8% higher without four-phonon scattering, and 3% lower in the relaxation-time approximation.", "Our own correction for the longest sound waves, which phono3py's mesh samples poorly, gives 12% of the conductivity.", "The grains' walls are taken to scatter every phonon. The conductivity in grains includes 0.41 W/(m K) of tunnelling, which was calculated again with the walls' scattering added to the modes' widths. The values by axis within one grain include tunnelling.", "Tunnelling isn't calculated again for the mean values without four-phonon scattering and with one isotope of each element, but is held at 0.41 W/(m K).", "By the fitted force constants, the lowest optical mode at Γ is 96 cm⁻¹, moving the atoms mostly along a, with 50% of its kinetic energy on W, 18% on Mn, 17% on Ca and 15% on N (11% on N3); and the lowest mode of the waves that double the cell, at q = (0, 1/2, 0), is 14 cm⁻¹, moving the atoms mostly along a, with 49% of its kinetic energy on W, 21% on Ca, 15% on N and 15% on Mn. Under 40 cm⁻¹ the fit can be off by tens of cm⁻¹, and can hide a weak instability. A mode can be low because its atoms are heavy, so these shares needn't show which atom is held most loosely.", "In its harmonic spectrum, by frozen waves, a mode at Γ or on the zone's boundary is too soft, beside the calculation's noise, to be sure of its frequency or that it's real.", "The remaining notes are on the crystal's structure and ground state.", "Without a U, the gap in r²SCAN of a compound with moments on an open d shell can be several times too narrow."]}, "run_times": {"this_property": ["Drawing of randomly displaced supercells: 3 s on 4 vCPUs (AMD EPYC).", "r²SCAN single point, 50 runs (spin-polarised): from 17 s (96 atoms, 2 k-points) to 95 s (160 atoms, 4 k-points) on 16 vCPUs (AMD EPYC), summing to 40 min.", "PBEsol+U single point (32 atoms, 3×3×3 k-mesh, spin-polarised): 31 s on 4 vCPUs (AMD EPYC).", "PBEsol+U single point (32 atoms, 90 k-points, spin-polarised): 41 s on 16 vCPUs (AMD EPYC).", "PBEsol+U relaxation (32 atoms, 3×3×3 k-mesh, spin-polarised, 7 steps): 29 s on 16 vCPUs (AMD EPYC).", "PBEsol+U single point with band energies, 4 runs (32 atoms, 90 k-points, spin-polarised): from 58 s (bands at 15 k-points) to 1.9 min (bands at 74 k-points) on 16 vCPUs (AMD EPYC), summing to 5.0 min.", "PBEsol+U DFPT permittivity and Born charges with their ground state (32 atoms, 36 k-points, further k-points of its own for the field's response, spin-polarised): 2.8 min on 16 vCPUs (AMD EPYC).", "phono3py and FourPhonon, phonon Boltzmann transport with three-phonon scattering and randomly sampled four-phonon processes, after a fit of force constants to given forces (16 atoms, 441 three-phonon q-points): 3.4 min on 16 vCPUs (AMD EPYC).", "Together these used 14 vCPU-hours."]}}